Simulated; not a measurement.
{"formula": "InPa(BO3)2", "space_group": "C2/c", "property": "spin–orbit splittings at the band edges", "method": {"name": "r²SCAN with spin–orbit coupling", "program": "dft", "known_error": "In our tests on 11 semiconductors with no atom heavier than tellurium, r²SCAN's split-off energies were typically 5% under the measured ones (in Carrier and Wei, arXiv:cond-mat/0403409), while its gaps are usually too narrow, and its spin splittings have had only one test against measurement (Sakano et al., arXiv:1205.3005)."}, "notes": ["The bands, and so the gap, were made self-consistent with spin–orbit coupling, with no atom moved.", "The crystal has an inversion, which with time reversal keeps every level twofold, so no band's spins are split.", "Coordinates of k are in the reciprocal axes of the conventional cell.", "The remaining notes are on the crystal's structure and ground state.", "Few compounds of Pa have been made, so a missing competing phase is likelier than usual.", "Where empty 5f levels set the gap, that in r²SCAN can be far narrower than a hybrid functional's, and we haven't tested it against measurement.", "With spin–orbit coupling a gap in r²SCAN is usually too narrow, so it needn't be nearer the real one than the gap without."], "caution": "The crystal's structure or ground state is in some doubt; see the notes after the results.", "structure": {"cell": {"a": 8.612, "b": 9.491, "c": 7.045, "beta": 110.03}, "sites": [["In", "4e", 0, 0.0981, 0.25], ["Pa", "4e", 0, 0.6004, 0.25], ["B", "8f", 0.2224, 0.3725, 0.2406], ["O", "8f", 0.069, 0.3768, 0.087], ["O", "8f", 0.1676, 0.2331, 0.7448], ["O", "8f", 0.2501, 0.4825, 0.3731]], "relaxed_in": "r²SCAN", "starting_structure": "a calculated one from the Alexandria database"}, "values": {"r²SCAN_gap_without_the_coupling_eV": 1.99, "r²SCAN_gap_with_the_coupling_eV": 1.81, "valence_top_at": "Γ", "conduction_bottom_at": "near k = (0.22, 0, −0.39)", "valence_spin_splitting_meV": 0, "valence_spin_splitting_coefficient_α_eV_Å": 0, "conduction_spin_splitting_meV": 0, "conduction_spin_splitting_coefficient_α_eV_Å": 0}, "ground_state": {"method": "r²SCAN", "program": "dft", "energy_above_hull_meV_per_atom": 97, "magnetic_order": "none"}, "notes_on_the_results": {"notes": ["Without the coupling, neither edge is a threefold level that lies clear of the other bands, so no split-off energy is given.", "The remaining notes are on the crystal's structure and ground state.", "Started from a learned potential's guess instead, DFT relaxes the crystal into another form, with space group C2/c and 14.68 Å³ per atom, which is 19 meV per atom lower, and which the energy above the hull doesn't count."]}, "run_times": {"this_property": ["r²SCAN+SOC single point with band energies (20 atoms, 45 k-points, with a search for the band edges over many further k-points): 24 s on 16 vCPUs (Intel Xeon)."]}}